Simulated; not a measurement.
{"material": "YCo₅ on GaN(000-1)", "family": "contacts to nitride semiconductors", "design": {"semiconductor": "GaN", "face": "(000-1)", "contact": "YCo5"}, "name": "YCo₅ on GaN(000-1)", "semiconductor": "GaN", "semiconductor_face": "(000-1)", "contact": "YCo5", "contact_structure": "relaxed from COD 1524434", "contact_space_group": "P6/mmm", "spin": "collinear, started from parallel moments", "terminating_element": null, "segregated_element": null, "method": "Periodic cells of alternating semiconductor and contact, each with two interfaces and its own orientation of the contact, which takes the strain. The learned potential PET-MAD chose each cell's endings and arrangement. Our DFT code then relaxed all but the semiconductor's middle in r²SCAN (PAW, 480 eV). A barrier joins r²SCAN's Fermi level to the bulk's HSE06 band edges through the electrostatic potential in that middle, with spin–orbit coupling in the valence edge. It is the named face's, and the interface energy is the mean of that face's and the opposite one's. The interface energy is against the bulk semiconductor and the strained contact, whose strain energy is r²SCAN's, at the chemical potentials given, which are in the middle of any range that is left free, and against the pure element for any added atoms. What any stress in that crystal adds to their difference is taken out. The comparison with measurements doesn't test that strain energy. The interface energy with no reservoir has each cell at the potentials that favour it least, of those that the two crystals allow. A relaxation has settled once its forces are under 0.12 eV/Å and the next step promises under 0.03 eV, or once they are under 0.35 eV/Å and two steps have gained under 0.03 eV.", "check_against_measurements": {"summary": "This method failed its comparison with measurements on such contacts. Against published electron barriers of 13 contacts on GaN and AlN, it was 1.16 eV off (root mean square), though studies of n-type and p-type layers differ by more than that among themselves. Within one study, the difference between two contacts was 1.00 eV off, which is worse than the 0.42 eV of predicting none. AlGaN₂, BN, most compounds and interface energies are unchecked. That comparison came before the search was made to favour stoichiometric faces, and a rerun of most of its cases was still worse than predicting none. The calculated gaps of GaN and AlN are 3.15 and 5.61 eV, against a measured 3.43 (Liu et al., MRS Proceedings) and 6.02 (Physical Review B 82, 075208, 2010). So these values are this method's, and aren't known to be a real contact's.", "properties": {}}, "notes": ["on this polar face the barrier is rough, as the potential's slope in the semiconductor's middle is followed in a straight line to the face", "every interface is clean and at 0 K; the search lets the outer 3 to 4 Å of each crystal mix, which for a reactive metal can take up most or all of the contact, as that may be only 11 Å thick", "the search is short and can miss the lowest arrangement, and the barriers have no image lowering or band bending", "the k-mesh is shifted to leave out the zone's centre, so states at a band's very edge aren't sampled; a negative barrier means that the Fermi level lies in the band, and its size is rough", "VASP supplied the band edges' small steps from the k-mesh to the true extrema, and the spin–orbit shift", "in choosing the cells, any more or less N than a stoichiometric face has was priced at whichever end of the semiconductor's range of chemical potentials favours it least", "the search could add or remove outer atoms, so the element that meets the contact needn't be the one that usually ends this face"], "caution": "Some of these results are doubtful; see the notes after them.", "electron_barrier_eV": 0.99, "hole_barrier_eV": 2.16, "hse06_band_gap_eV": 3.15, "interface_energy_J_per_m2": 0.89, "interface_energy_with_no_reservoir_J_per_m2": 1.62, "values_are": "means over the cells", "cells_without_a_result": 0, "barrier_standard_error_eV": 0.27, "barrier_standard_error_is": "from the 0.27 eV by which such a contact's cells usually scatter", "chemical_potentials_against_the_elements_eV": {"Ga": -0.65, "N": -0.65, "Y": -0.3, "Co": -0.06}, "cells": [{"contact_face": "(0001)", "contact_strains_percent": [-1.6, -1.6], "area_angstrom2": 61.6, "formula": "Co47Ga56N62Y15", "electron_barrier_eV": 0.99, "hole_barrier_eV": 2.16, "interface_energy_J_per_m2": 0.89, "rough_electron_barrier_at_the_opposite_face_eV": 1.12, "depth_of_the_deepest_atom_whose_bonding_differs_from_the_bulks_angstrom": 5.2, "k_mesh": [4, 4, 1], "largest_force_eV_per_angstrom": 0.091, "relaxation_settled": true, "thickest_mixed_layer_angstrom": 2.2, "contact_atoms": 62, "contact_atoms_over_3.6_angstrom_from_the_semiconductors": 34, "structure_from_the_learned_potential": {"lattice_angstrom": [[6.377, 5.523, 0.0], [-7.971, 2.761, 0.0], [0.118, 0.02, 36.266]], "species": ["Co", "Co", "Co", "Co", "Co", "Co", "Co", "Co", "Co", "Y", "Y", "Co", "Co", "Co", "Co", "Co", "Co", "N", "N", "Y", "N", "N", "N", "Y", "Y", "Ga", "Ga", "Ga", "Ga", "N", "N", "N", "N", "N", "N", "N", "Ga", "Ga", "Ga", "Ga", "Ga", "Ga", "Ga", "Ga", "Ga", "Ga", "N", "N", "N", "N", "N", "N", "N", "Ga", "Ga", "Ga", "Ga", "Ga", "Ga", "Ga", "N", "N", "N", "N", "N", "N", "N", "Ga", "Ga", "Ga", "Ga", "Ga", "Ga", "Ga", "N", "N", "N", "N", "N", "N", "N", "Ga", "Ga", "Ga", "Ga", "Ga", "Ga", "Ga", "N", "N", "N", "N", "N", "N", "N", "Ga", "Ga", "Ga", "Ga", "Ga", "Ga", "Ga", "N", "N", "N", "N", "N", "N", "N", "Ga", "Ga", "Ga", "Ga", "Ga", "Ga", "Ga", "N", "N", "N", "N", "N", "N", "N", "Ga", "Ga", "Ga", "Ga", "Ga", "Ga", "Ga", "N", "N", "N", "N", "N", "N", "N", "Y", "Co", "Co", "Y", "Y", "Y", "N", "Co", "Co", "Co", "Co", "Co", "Co", "Co", "Co", "Co", "Co", "Co", "Co", "Co", "Co", "Co", "Y", "Y", "Y", "Co", "Co", "Co", "Co", "Co", "Co", "Co", "Co", "Co", "Co", "Co", "Co", "Co", "Co", "Co", "Y", "Y", "Y"], "cartesian_positions_angstrom": [[-3.07, 5.647, -14.2], [-5.568, 5.113, -13.934], [-6.452, 2.795, -14.235], [1.64, 6.484, -14.222], [-1.631, 3.744, -13.972], [-2.4, 1.563, -14.039], [-0.02, 1.936, -14.105], [3.262, 4.766, -13.988], [-0.811, 6.085, -13.938], [5.534, 5.442, -12.273], [0.752, 4.162, -12.278], [-4.15, 6.029, -12.228], [0.536, 7.069, -12.325], [-6.467, 3.743, -12.131], [-1.97, 5.079, -11.997], [2.878, 6.328, -12.076], [-1.529, 2.654, -11.735], [2.352, 2.45, -12.081], [-2.94, 6.278, -10.938], [-3.987, 3.285, -11.202], [-1.0, 4.125, -10.653], [-2.226, 1.254, -10.722], [1.39, 6.1, -11.036], [-0.728, 6.484, -10.034], [3.137, 4.724, -9.91], [-0.247, 3.93, -8.73], [-1.71, 1.236, -8.674], [1.547, 7.075, -7.773], [-6.576, 4.004, -9.675], [-4.762, 3.127, -9.086], [-1.729, 8.417, -9.016], [1.486, 3.152, -9.171], [-0.14, 5.833, -7.742], [3.101, 5.726, -7.722], [-1.641, 2.936, -7.721], [-3.405, 5.711, -7.471], [-3.34, 3.894, -8.039], [-1.831, 7.151, -7.512], [2.535, 3.241, -7.54], [-4.799, 2.724, -5.575], [-3.221, 5.534, -5.458], [-1.59, 2.785, -5.621], [-0.008, 5.52, -5.588], [-0.006, -0.011, -5.46], [1.609, 2.763, -5.458], [3.208, 5.568, -5.624], [-6.376, 3.673, -4.855], [3.222, 3.758, -4.833], [-3.19, 3.672, -4.912], [-1.584, 6.375, -4.832], [-1.605, 0.97, -4.916], [-0.018, 3.688, -4.936], [1.587, 6.385, -4.885], [-6.377, 3.682, -2.917], [3.188, 3.682, -2.917], [-3.188, 3.682, -2.917], [-1.594, 6.443, -2.917], [-1.594, 0.92, -2.917], [0.0, 3.682, -2.917], [1.594, 6.443, -2.917], [-4.783, 2.761, -2.277], [-3.188, 5.522, -2.277], [-1.594, 2.761, -2.277], [0.0, 5.522, -2.277], [0.0, 0.0, -2.277], [1.594, 2.761, -2.277], [3.188, 5.522, -2.277], [-4.783, 2.761, -0.32], [-3.188, 5.522, -0.32], [-1.594, 2.761, -0.32], [0.0, 5.522, -0.32], [0.0, 0.0, -0.32], [1.594, 2.761, -0.32], [3.188, 5.522, -0.32], [-6.377, 3.682, 0.32], [3.188, 3.682, 0.32], [-3.188, 3.682, 0.32], [-1.594, 6.443, 0.32], [-1.594, 0.92, 0.32], [0.0, 3.682, 0.32], [1.594, 6.443, 0.32], [-6.377, 3.682, 2.277], [3.188, 3.682, 2.277], [-3.188, 3.682, 2.277], [-1.594, 6.443, 2.277], [-1.594, 0.92, 2.277], [0.0, 3.682, 2.277], [1.594, 6.443, 2.277], [-4.783, 2.761, 2.917], [-3.188, 5.522, 2.917], [-1.594, 2.761, 2.917], [0.0, 5.522, 2.917], [0.0, 0.0, 2.917], [1.594, 2.761, 2.917], [3.188, 5.522, 2.917], [-4.775, 2.766, 4.868], [-3.192, 5.526, 4.868], [-1.596, 2.763, 4.868], [-0.0, 5.523, 4.871], [-0.003, 0.006, 4.868], [1.6, 2.766, 4.863], [3.19, 5.52, 4.867], [-6.373, 3.687, 5.498], [3.188, 3.683, 5.526], [-3.185, 3.689, 5.52], [-1.6, 6.447, 5.5], [-1.602, 0.923, 5.512], [0.003, 3.674, 5.504], [1.599, 6.446, 5.501], [-6.367, 3.696, 7.436], [1.605, 6.442, 7.444], [-1.615, 6.451, 7.444], [0.003, 3.65, 7.449], [-1.619, 0.935, 7.462], [-3.171, 3.703, 7.476], [3.193, 3.684, 7.486], [-0.007, 5.513, 8.015], [0.002, 0.024, 8.053], [-4.784, 2.767, 8.078], [-1.591, 2.763, 8.121], [3.177, 5.52, 8.136], [1.605, 2.752, 8.136], [-3.189, 5.537, 8.141], [-0.02, 5.459, 9.909], [-0.041, 0.049, 9.961], [-4.732, 2.785, 9.997], [3.153, 5.545, 10.111], [1.597, 2.75, 10.101], [-1.574, 2.762, 10.103], [-3.145, 5.532, 10.131], [-1.56, 6.513, 10.65], [1.532, 6.448, 10.684], [-3.174, 3.674, 10.697], [0.013, 3.701, 10.702], [-1.611, 0.921, 10.716], [-6.372, 3.64, 10.804], [3.196, 3.688, 10.808], [-0.008, 7.093, 12.194], [3.277, 3.344, 12.647], [1.642, 1.427, 12.71], [5.068, 5.685, 12.855], [-3.479, 3.494, 12.963], [0.613, 4.007, 12.941], [-1.543, 5.096, 13.565], [-3.064, 5.754, 14.403], [2.542, 2.389, 14.656], [3.2, 4.692, 14.621], [-0.616, 6.132, 14.733], [0.136, 1.89, 14.572], [-6.233, 2.89, 14.669], [1.745, 6.552, 14.603], [-1.453, 3.746, 14.808], [-2.31, 1.549, 14.833], [1.319, 1.475, 16.537], [2.883, 6.09, 16.539], [-1.948, 5.246, 16.538], [-0.985, 2.3, 16.567], [0.623, 7.02, 16.532], [3.757, 3.342, 16.495], [0.923, 4.232, 16.588], [-3.844, 3.355, 16.618], [5.726, 5.159, 16.539], [2.549, 2.41, 18.345], [-2.254, 1.495, 18.378], [-0.666, 6.089, 18.301], [-1.462, 3.79, 18.367], [-6.229, 2.867, 18.459], [3.334, 4.696, 18.393], [0.155, 1.959, 18.537], [1.74, 6.546, 18.559], [-3.065, 5.623, 18.542], [1.585, 1.629, 20.325], [3.216, 6.046, 20.321], [-1.547, 5.129, 20.322], [-1.281, 2.496, 20.321], [0.202, 6.841, 20.297], [3.452, 3.342, 20.369], [0.958, 4.247, 20.332], [-3.882, 3.314, 20.375], [5.727, 5.188, 20.283]]}, "structure_relaxed_in_r2scan": {"lattice_angstrom": [[6.377, 5.523, 0.0], [-7.971, 2.761, 0.0], [0.066, 0.116, 36.906]], "species": ["Co", "Co", "Co", "Co", "Co", "Co", "Co", "Co", "Co", "Y", "Y", "Co", "Co", "Co", "Co", "Co", "Co", "N", "N", "Y", "N", "N", "N", "Y", "Y", "Ga", "Ga", "Ga", "Ga", "N", "N", "N", "N", "N", "N", "N", "Ga", "Ga", "Ga", "Ga", "Ga", "Ga", "Ga", "Ga", "Ga", "Ga", "N", "N", "N", "N", "N", "N", "N", "Ga", "Ga", "Ga", "Ga", "Ga", "Ga", "Ga", "N", "N", "N", "N", "N", "N", "N", "Ga", "Ga", "Ga", "Ga", "Ga", "Ga", "Ga", "N", "N", "N", "N", "N", "N", "N", "Ga", "Ga", "Ga", "Ga", "Ga", "Ga", "Ga", "N", "N", "N", "N", "N", "N", "N", "Ga", "Ga", "Ga", "Ga", "Ga", "Ga", "Ga", "N", "N", "N", "N", "N", "N", "N", "Ga", "Ga", "Ga", "Ga", "Ga", "Ga", "Ga", "N", "N", "N", "N", "N", "N", "N", "Ga", "Ga", "Ga", "Ga", "Ga", "Ga", "Ga", "N", "N", "N", "N", "N", "N", "N", "Y", "Co", "Co", "Y", "Y", "Y", "N", "Co", "Co", "Co", "Co", "Co", "Co", "Co", "Co", "Co", "Co", "Co", "Co", "Co", "Co", "Co", "Y", "Y", "Y", "Co", "Co", "Co", "Co", "Co", "Co", "Co", "Co", "Co", "Co", "Co", "Co", "Co", "Co", "Co", "Y", "Y", "Y"], "cartesian_positions_angstrom": [[-3.097, 5.596, -14.314], [-5.503, 4.995, -14.064], [-6.424, 2.72, -14.335], [1.645, 6.442, -14.349], [-1.515, 3.668, -14.119], [-2.34, 1.5, -14.195], [0.038, 1.84, -14.122], [3.28, 4.669, -14.171], [-0.772, 5.936, -14.186], [5.545, 5.577, -12.014], [0.833, 3.925, -12.016], [-4.072, 6.054, -12.31], [0.472, 6.885, -12.414], [-6.389, 3.588, -12.202], [-1.848, 5.156, -12.208], [2.845, 6.18, -12.325], [-1.559, 2.733, -11.904], [2.502, 2.274, -12.085], [-2.908, 6.374, -10.966], [-3.981, 3.093, -11.093], [-1.031, 4.134, -10.567], [-2.297, 1.332, -10.665], [1.395, 5.962, -11.051], [-0.721, 6.41, -10.027], [3.159, 4.756, -9.909], [-0.268, 3.893, -8.721], [-1.709, 1.252, -8.694], [1.531, 7.031, -7.757], [-6.556, 3.976, -9.666], [-4.801, 3.103, -9.037], [-1.742, 8.399, -9.098], [1.499, 3.166, -9.24], [-0.152, 5.831, -7.717], [3.075, 5.685, -7.706], [-1.648, 2.917, -7.678], [-3.416, 5.704, -7.482], [-3.364, 3.861, -7.97], [-1.836, 7.167, -7.547], [2.54, 3.291, -7.57], [-4.793, 2.729, -5.573], [-3.215, 5.547, -5.458], [-1.585, 2.776, -5.605], [-0.018, 5.524, -5.584], [-0.01, -0.007, -5.488], [1.606, 2.767, -5.479], [3.203, 5.566, -5.612], [-6.376, 3.677, -4.86], [3.216, 3.751, -4.825], [-3.184, 3.678, -4.903], [-1.585, 6.386, -4.821], [-1.607, 0.964, -4.902], [-0.015, 3.688, -4.923], [1.584, 6.391, -4.872], [-6.377, 3.682, -2.917], [3.188, 3.682, -2.917], [-3.188, 3.682, -2.917], [-1.594, 6.443, -2.917], [-1.594, 0.92, -2.917], [0.0, 3.682, -2.917], [1.594, 6.443, -2.917], [-4.783, 2.761, -2.277], [-3.188, 5.522, -2.277], [-1.594, 2.761, -2.277], [0.0, 5.522, -2.277], [0.0, 0.0, -2.277], [1.594, 2.761, -2.277], [3.188, 5.522, -2.277], [-4.783, 2.761, -0.32], [-3.188, 5.522, -0.32], [-1.594, 2.761, -0.32], [0.0, 5.522, -0.32], [0.0, 0.0, -0.32], [1.594, 2.761, -0.32], [3.188, 5.522, -0.32], [-6.377, 3.682, 0.32], [3.188, 3.682, 0.32], [-3.188, 3.682, 0.32], [-1.594, 6.443, 0.32], [-1.594, 0.92, 0.32], [0.0, 3.682, 0.32], [1.594, 6.443, 0.32], [-6.377, 3.682, 2.277], [3.188, 3.682, 2.277], [-3.188, 3.682, 2.277], [-1.594, 6.443, 2.277], [-1.594, 0.92, 2.277], [0.0, 3.682, 2.277], [1.594, 6.443, 2.277], [-4.783, 2.761, 2.917], [-3.188, 5.522, 2.917], [-1.594, 2.761, 2.917], [0.0, 5.522, 2.917], [0.0, 0.0, 2.917], [1.594, 2.761, 2.917], [3.188, 5.522, 2.917], [-4.776, 2.763, 4.87], [-3.193, 5.523, 4.87], [-1.596, 2.76, 4.87], [-0.0, 5.52, 4.873], [-0.003, 0.004, 4.869], [1.6, 2.762, 4.866], [3.188, 5.518, 4.87], [-6.374, 3.684, 5.498], [3.187, 3.681, 5.525], [-3.184, 3.686, 5.516], [-1.598, 6.445, 5.498], [-1.6, 0.921, 5.51], [0.004, 3.672, 5.503], [1.597, 6.444, 5.501], [-6.367, 3.692, 7.443], [1.605, 6.439, 7.449], [-1.613, 6.447, 7.445], [0.003, 3.648, 7.453], [-1.616, 0.929, 7.465], [-3.172, 3.696, 7.478], [3.192, 3.683, 7.489], [-0.008, 5.51, 8.016], [0.003, 0.016, 8.052], [-4.782, 2.763, 8.072], [-1.59, 2.758, 8.114], [3.18, 5.52, 8.129], [1.604, 2.75, 8.132], [-3.186, 5.533, 8.131], [-0.018, 5.457, 9.919], [-0.031, 0.027, 9.976], [-4.74, 2.775, 10.006], [3.146, 5.55, 10.112], [1.602, 2.741, 10.105], [-1.577, 2.75, 10.102], [-3.144, 5.532, 10.119], [-1.559, 6.495, 10.667], [1.527, 6.444, 10.676], [-3.174, 3.674, 10.691], [0.014, 3.687, 10.71], [-1.605, 0.908, 10.719], [-6.371, 3.632, 10.779], [3.199, 3.691, 10.777], [-0.001, 7.054, 12.242], [3.243, 3.439, 12.641], [1.567, 1.39, 12.722], [5.024, 5.708, 12.868], [-3.37, 3.659, 12.958], [0.473, 3.97, 12.976], [-1.534, 5.06, 13.572], [-3.004, 5.83, 14.669], [2.527, 2.432, 14.682], [3.133, 4.695, 14.747], [-0.63, 6.151, 14.841], [0.082, 1.867, 14.746], [-6.222, 2.932, 14.743], [1.749, 6.599, 14.708], [-1.43, 3.801, 15.0], [-2.395, 1.617, 14.864], [1.511, 1.479, 16.752], [3.029, 6.081, 16.777], [-1.816, 5.282, 16.824], [-1.213, 2.317, 16.793], [0.41, 7.059, 16.753], [3.63, 3.374, 16.703], [0.898, 4.246, 16.76], [-3.829, 3.391, 16.74], [5.71, 5.206, 16.678], [2.508, 2.431, 18.732], [-2.3, 1.501, 18.735], [-0.648, 6.141, 18.721], [-1.47, 3.82, 18.748], [-6.25, 2.936, 18.718], [3.312, 4.677, 18.744], [0.103, 1.973, 18.762], [1.755, 6.572, 18.757], [-3.073, 5.679, 18.754], [1.506, 1.61, 20.73], [3.087, 6.098, 20.714], [-1.706, 5.134, 20.691], [-1.218, 2.49, 20.7], [0.402, 7.035, 20.655], [3.455, 3.28, 20.764], [0.91, 4.27, 20.776], [-3.877, 3.367, 20.762], [5.702, 5.199, 20.7]]}}], "notes_on_the_results": {"notes": ["in cell 1 the two interfaces together hold much more N than the semiconductor's formula gives, as the search could add and remove atoms; a real contact with less N to draw on could have another barrier", "in its cell the two crystals have mixed, so the interface isn't abrupt: the barrier there is that of the mixed layer found, and not of the contact's own crystal and face, and the interface energy includes the heat of that reaction, as far as this thin cell and short search let it go", "the search could add or remove atoms at the chemical potentials given, as if from a reservoir, and the interface energy includes what that gained; had the two crystals been their only source, with pure elements left over, the same cells would give 1.62 J/m², or less if those elements reacted in turn", "the learned potential has no spin; in r²SCAN the moments were started parallel, and some may have turned over; no other start was tried, though another order may lie lower, and the real crystal may be antiferromagnetic or nonmagnetic"]}, "run_times": ["structure search with the learned potential PET-MAD (180 atoms): 635 s on 16 vCPUs (Intel Xeon).", "r²SCAN relaxation in our DFT code (180 atoms): 2,738 s on 16 vCPUs (Intel Xeon).", "r²SCAN single point in our DFT code (180 atoms): 2,798 s on 60 vCPUs (AMD EPYC).", "r²SCAN relaxation of the bulk contact, strained and unstrained, in our DFT code (6 atoms): 519 s on 4 vCPUs (Intel Xeon)."]}